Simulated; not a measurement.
{"formula": "Ti2VCo3", "space_group": "P-3m1", "property": "Bader charges", "method": {"name": "r²SCAN, with Bader's analysis of the density", "program": "our DFT code", "known_error": "In our tests on over 100 crystals, our DFT code's and VASP's mean charges of an element differed by 0.01 e in the median, and by about 0.3 e at most, in perchlorates, where our DFT code's match a calculation with all the electrons."}, "notes": ["A Bader charge is not an oxidation state: in a salt it's usually smaller, and in an alloy it also counts how the atoms share the space.", "Our own script averages the atoms' charges, and gives any maximum of the density on a bond between two like atoms of a non-metal or metalloid to those atoms.", "Electrons between the atoms, as in an electride, count as an atom's unless the density has a maximum there.", "The remaining notes are on the crystal's structure and ground state.", "r²SCAN puts the magnetic metals Cr, Fe and Co too low in energy beside many of their compounds, so one that has been made can seem unstable, most of all where that element is among its competing phases.", "r²SCAN can give a metal moments that are too large, or that the real one lacks, and can choose the wrong order."], "structure": {"cell": {"a": 4.177, "c": 5.124}, "sites": [["Ti", "2d", "1/3", "2/3", 0.3233], ["V", "1a", 0, 0, 0], ["Co", "1b", 0, 0, 0.5], ["Co", "2d", "1/3", "2/3", 0.8311]], "relaxed_in": "r²SCAN", "starting_structure": "a calculated one from the Alexandria database"}, "values": {"mean_charges_e": {"Ti": 1.34, "V": 0.8, "Co": -1.16}, "mean_basin_volumes_Å3": {"Ti": 9.6, "V": 11.0, "Co": 15.7}}, "ground_state": {"method": "r²SCAN", "program": "our DFT code", "energy_above_hull_meV_per_atom": 6, "magnetic_order": "ferromagnetic"}, "run_times": {"this_property": ["Our DFT code, r²SCAN single point with Bader charges (6 atoms, 1,152 k-points, spin-polarised): 36 s on 4 vCPUs (AMD EPYC)."]}}